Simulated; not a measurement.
{"formula": "La2PtSn2", "space_group": "C2/m", "property": "electric field gradients and quadrupole couplings", "method": {"name": "r²SCAN", "program": "dft", "known_error": "These runs use's own PAW data, which differ from the ground state's."}, "notes": ["The gradients are for atoms at rest. Vzz is the tensor's principal value of largest size. A coupling is the size of eQVzz/h, for the isotope's tabulated quadrupole moment Q (Stone, IAEA, INDC(NDS)-0833, 2021). A site's number counts its element's sites in the structure's order.", "Spin–orbit coupling is left out, which can move the gradients at and beside Pt and Sn. In our tests it moved some heavy elements' by next to nothing, and Bi's in Bi₂Se₃ by over half.", "We haven't compared a gradient at Pt with measurement, so the known error doesn't cover it."], "caution": "Some of these results are doubtful; see the notes after them.", "structure": {"cell": {"a": 11.441, "b": 4.705, "c": 11.573, "beta": 117.97}, "sites": [["La", "4i", 0.0073, 0, 0.3326], ["La", "4i", 0.191, 0, 0.1256], ["Pt", "4i", 0.2714, 0, 0.6685], ["Sn", "4i", 0.3457, 0, 0.4513], ["Sn", "4i", 0.4785, 0, 0.1169]], "relaxed_in": "r²SCAN", "starting_structure": "a calculated one from the Alexandria database"}, "values": {"sites": {"La1": {"Vzz_1e21_V_per_m2": 5.78, "asymmetry": 0.61, "isotope": "139La", "quadrupole_coupling_size_MHz": 28.8, "highest_NQR_line_MHz": 5.92}, "La2": {"Vzz_1e21_V_per_m2": 5.49, "asymmetry": 0.57, "isotope": "139La", "quadrupole_coupling_size_MHz": 27.3, "highest_NQR_line_MHz": 5.66}, "Pt": {"Vzz_1e21_V_per_m2": 14.0, "asymmetry": 0.46, "Vzz_axis": "towards a neighbouring Sn"}, "Sn1": {"Vzz_1e21_V_per_m2": 19.4, "asymmetry": 0.26}, "Sn2": {"Vzz_1e21_V_per_m2": 15.9, "asymmetry": 0.37}}}, "ground_state": {"method": "r²SCAN", "program": "dft", "energy_above_hull_meV_per_atom": 16, "magnetic_order": "none"}, "notes_on_the_results": {"notes": ["By Löwdin's projections in the DFT code, Pt's d orbitals hold 8.99 electrons, and dxy + dx²−y² − (dxz + dyz)/2 − dz² is −0.01, with z along the axis of Vzz. These counts move charge from anions to cations, so they compare only between sites with like neighbours, and to about 0.03 electron. A positive imbalance makes Vzz more positive, but uneven p orbitals, which aren't counted, often outweigh it.", "The gradient at Pt is what is left of large parts that cancel.", "At La1, La2, Sn1 and Sn2, a coarser mesh of k-points may change the gradient by up to a quarter, or by 0.04 × 10²¹ V/m² where it is small."]}, "run_times": {"this_property": ["r²SCAN single point with electric field gradients (10 atoms, 1,512 k-points): 90 s on 16 vCPUs (Intel Xeon).", "r²SCAN single point with electric field gradients on a coarser k-mesh as a check (10 atoms, 800 k-points): 3.9 min on 4 vCPUs (Intel Xeon).", "r²SCAN single point (10 atoms, 450 k-points): 25 s on 16 vCPUs (AMD EPYC).", "Together these used 46 vCPU-minutes."]}}